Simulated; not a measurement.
{"formula": "ZrCl", "space_group": "P-3m1", "property": "magnetic ordering temperature, exchange couplings and magnons", "method": {"name": "r²SCAN linear response, with a classical Monte Carlo", "program": "The DFT code and UppASD 6.0.2"}, "notes": ["These values belong to the calculated collinear order, which may well not be the real one, and another order would have others.", "The spins are turned slightly, with all the electrons free to relax, and the energy is mapped on E = −Σ J e·e over pairs of unit vectors, so a positive J favours parallel spins.", "The model leaves out anisotropy, which can hold a collinear order against a small gain.", "The Curie–Weiss temperature is much rougher than an ordering temperature, and can have the wrong sign where couplings compete.", "A coupling's neighbours are the number of such pairs that an atom of its first site has, on average.", "The remaining notes are on the crystal's structure and ground state.", "Without a U, r²SCAN+rVV10 can turn an insulating oxide or halide with moments into a metal.", "r²SCAN+rVV10 can give a metal moments that are too large, or that the real one lacks, and can choose the wrong order."], "caution": "Some of these results are doubtful; see the notes after them.", "values": {"curie_temperature_K": null, "mean_field_temperature_K": 18, "curie_weiss_temperature_K": 18, "model_keeps_the_order": false, "magnon_bandwidth_meV": null, "mean_spins_with_what_they_induce_μB": {"Zr": 0.14}, "chief_couplings": [{"pair": "Zr–Zr", "distance_Å": 3.16, "neighbours": 3, "J_meV": -0.69}, {"pair": "Zr–Zr", "distance_Å": 3.33, "neighbours": 6, "J_meV": 0.16}, {"pair": "Zr–Zr", "distance_Å": 4.59, "neighbours": 3, "J_meV": -0.13}, {"pair": "Zr–Zr", "distance_Å": 5.77, "neighbours": 6, "J_meV": 0.19}, {"pair": "Zr–Zr", "distance_Å": 6.67, "neighbours": 6, "J_meV": 0.18}, {"pair": "Zr–Zr", "distance_Å": 7.38, "neighbours": 6, "J_meV": 0.09}, {"pair": "Zr–Zr", "distance_Å": 8.1, "neighbours": 3, "J_meV": 0.13}]}, "structure": {"cell": {"a": 3.334, "c": 9.194}, "sites": [["Zr", "2d", "1/3", "2/3", 0.1363], ["Cl", "2d", "1/3", "2/3", 0.6683]], "relaxed_in": "r²SCAN+rVV10", "starting_structure": "a calculated one from the Materials Project"}, "ground_state": {"method": "r²SCAN+rVV10", "program": "dft", "energy_above_hull_meV_per_atom": 74, "magnetic_order": "ferromagnetic", "kind_of_order_is_decided_in_this_method": false}, "notes_on_the_results": {"notes": ["No d or f shell in it has a moment of over 0.25 μB, so the model takes the atoms with the largest moments for its spins. Such moments needn't act as rigid spins, so its temperatures may be far off.", "An oxide or a halide without a gap is often a false metal, whose couplings can be far from the real crystal's.", "In this calculation it is a metal.", "All of one atom's couplings add up to: Zr +4.72 meV. The model fades them out between 12 and 24 Å, and each sum is of the faded ones, though the chief couplings are given whole. Couplings that aren't listed change these sums markedly.", "Cooled in UppASD, the model ends in another collinear order, 0.02 meV per spin below this order. That gain is 0.7% of the cooled state's energy. In that state the Zr–Zr pairs at 7.72 Å that are parallel in this order have a mean cosine of −1.00, and the Zr–Zr pairs at 12.74 Å that are parallel in this order have a mean cosine of −1.00.", "In a classical Monte Carlo (UppASD) the cooled state orders at 14 K, against 18 K in mean field. Since that state isn't the collinear order that was calculated, only the mean-field figure, which is nearly the same for both, is given as a value. In one direction its order has next to no stiffness, since its layers or chains are hardly coupled or since couplings cancel, and a lone layer or chain of such spins never quite orders. So the Monte Carlo's figure is only an estimate: the temperature at which the order spreads across the finite sample that was simulated, or across one of its layers. Whether and where the real crystal orders would depend on its anisotropy and on quantum fluctuations, which are left out.", "The response is on a k-mesh of 1,125 points, with a smearing of 0.1 eV.", "A metal's distant couplings converge slowly. In our test on 142 metals of up to 16 atoms, by the force theorem, a k-mesh 1.5 times as fine, with the couplings faded out by 36 Å, changed the mean-field temperature by a median 1%. It changed those stiffnesses and magnon speeds that we would give as values by a median 3%, and one in ten by over 14%, and it reversed the order's stability against small turns in 9 of the metals.", "The remaining notes are on the crystal's structure and ground state.", "The crystal lies 74 meV per atom above another structure of this formula, one from the Materials Project in space group R-3m.", "The magnetic order is undecided, since the lowest states are too close to rank with confidence."]}, "run_times": {"this_property": ["r²SCAN single point (4 atoms, 192 k-points, spin-polarised, light settings): 5 s on 4 vCPUs (AMD EPYC).", "r²SCAN single point with exchange couplings (4 atoms, 1,125 k-points, spin-polarised): 19 min on 4 vCPUs (Intel Xeon).", "UppASD, classical Heisenberg Monte Carlo temperature scan with the model's ground state (2 spins and 1,333 couplings per cell, supercells of some thousands of spins): 8.9 min on 2 vCPUs (AMD EPYC).", "Together these used 93 vCPU-minutes."]}}